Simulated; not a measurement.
{"formula": "InAl3(BO3)4", "space_group": "R32", "property": "band gap under pressure", "method": {"name": "r²SCAN, from cells of slightly less and more volume with the shape and atoms relaxed, at 0 K", "program": "dft", "known_error": "In our tests of r²SCAN on nine mostly stiff crystals without moments, the gap's dE/d ln V was on average 1.0 eV from the measured one and its dE/dP 7 meV per GPa, though a soft crystal's error per GPa can be many times that."}, "notes": ["The remaining notes are on the crystal's structure and ground state.", "The gap in r²SCAN is typically 20 to 30% too narrow, by our tests."], "values": {"gap_slope_with_pressure_meV_per_GPa": 42.8, "gap_slope_with_log_volume_eV": -8.54, "least_direct_gap_slope_with_log_volume_eV": -8.02, "hydrostatic_bulk_modulus_GPa": 200}, "structure": {"cell": {"a": 9.249, "c": 7.129}, "sites": [["In", "3a", 0, 0, 0], ["Al", "9d", 0.556, 0, 0], ["B", "3b", 0, 0, 0.5], ["B", "9e", 0.446, 0, 0.5], ["O", "9e", 0.5932, 0, 0.5], ["O", "9e", 0.8513, 0, 0.5], ["O", "18f", 0.0324, 0.2145, 0.1828]], "relaxed_in": "r²SCAN", "starting_structure": "a calculated one from the Alexandria database"}, "ground_state": {"method": "r²SCAN", "program": "dft", "energy_above_hull_meV_per_atom": 10, "band_gap_eV": 3.69, "magnetic_order": "none"}, "notes_on_the_results": {"notes": ["With 2% less and more volume (steps of 0.02 in ln V), and the shape and atoms relaxed, the pressure changes by +4.16 and −3.83 GPa, which is a bulk modulus of 200 GPa. Each 1% of volume changes a by 0.23% and c by 0.54%.", "The r²SCAN gap changes by +171 meV when squeezed and by −170 meV when stretched, so dE/d ln V is −8.54 eV and dE/dP is 42.8 meV per GPa.", "The least direct gap changes by +161 meV when squeezed and by −160 meV when stretched, so its dE/d ln V is −8.02 eV and its dE/dP is 40.1 meV per GPa."]}, "run_times": {"this_property": ["r²SCAN relaxation in a fixed cell, 5 runs (20 atoms, 208 k-points): from 8 s (1 step) to 18 s (5 steps) on 16 vCPUs (AMD EPYC), summing to 59 s.", "r²SCAN single point with band energies, 3 runs (20 atoms, 4×4×4 k-mesh, bands at 33 k-points): 12 to 14 s each on 4 vCPUs (AMD EPYC), summing to 40 s.", "Together these used 18 vCPU-minutes."]}}